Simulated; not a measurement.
{"formula": "Sc2Ir2O7", "space_group": "Fd-3m", "property": "Bader charges", "method": {"name": "r²SCAN, with Bader's analysis of the density", "program": "our DFT code", "known_error": "In our tests on over 100 crystals, our DFT code's and VASP's mean charges of an element differed by 0.01 e in the median, and by about 0.3 e at most, in perchlorates, where our DFT code's match a calculation with all the electrons."}, "notes": ["Sites are numbered by element in the order of the structure's list, and are given only where an element's atoms differ by 0.05 e or more.", "A Bader charge is not an oxidation state: in a salt it's usually smaller, and in an alloy it also counts how the atoms share the space.", "Our own script averages the atoms' charges, and gives any maximum of the density on a bond between two like atoms of a non-metal or metalloid to those atoms.", "Electrons between the atoms, as in an electride, count as an atom's unless the density has a maximum there.", "The values leave out spin–orbit coupling.", "The remaining notes are on the crystal's structure and ground state.", "Without a U, r²SCAN can turn an insulating oxide or halide with moments into a metal.", "The magnetic orders were compared without spin–orbit coupling, which is strong on Ir, and can change which is lowest.", "r²SCAN can give a metal moments that are too large, or that the real one lacks, and can choose the wrong order."], "caution": "The crystal's structure or ground state is in some doubt; see the notes after the results.", "values": {"mean_charges_e": {"Sc": 2.14, "Ir": 1.82, "O": -1.13}, "charges_of_unlike_sites_e": {"O1": -1.37, "O2": -1.09}, "mean_basin_volumes_Å3": {"Sc": 8.7, "Ir": 12.4, "O": 11.1}}, "structure": {"origin_choice": 2, "cell": {"a": 9.855}, "sites": [["Sc", "16c", 0, 0, 0], ["Ir", "16d", 0.5, 0.5, 0.5], ["O", "8a", 0.125, 0.125, 0.125], ["O", "48f", 0.4046, 0.125, 0.125]], "relaxed_in": "r²SCAN", "starting_structure": "a calculated one from the Alexandria database"}, "ground_state": {"method": "r²SCAN", "program": "our DFT code", "energy_above_hull_meV_per_atom": 87, "magnetic_order": "ferromagnetic"}, "notes_on_the_results": {"notes": ["The remaining notes are on the crystal's structure and ground state.", "The Ir ions lie on a symmetry axis and, by a rough count from the net moment, may have their d level partly filled, and no run started from a Jahn–Teller distortion that alternates from ion to ion. So r²SCAN could have missed a gap that needs such a distortion, or an order of the orbitals or charges.", "Spin–orbit coupling takes the ground state's density of states at the Fermi level from 0.23 to 0.36 per eV per atom."]}, "run_times": {"this_property": ["Our DFT code, r²SCAN single point with Bader charges (22 atoms, 8×8×8 k-mesh, spin-polarised): 23 s on 16 vCPUs (AMD EPYC)."]}}